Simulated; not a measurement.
{"subject": "Diffusion of one Rh adatom on Rh(111) with Mn in a quarter of its top layer", "series": ["Rh adatoms on Rh(111), with a solute in a quarter of its top layer, in which the solute changes"], "substrate": "The cell has Mn₄Rh₆₀ and one adatom, in 10.69 × 10.69 Å at 60°, and is 22.1 Å high. It was cut from the fcc crystal (a = 3.780 Å in PBEsol), with close-packed rows along x, and its lowest 32 atoms are held. The added element's arrangement is a chosen model, p(2×2), and wasn't compared with others, such as mixed, clustered or misfitted ones. In PBEsol the slab's moments of over 0.3 μB are all parallel. The clean slab was relaxed in each semilocal method, also from one random shake, which found nothing lower by over 0.02 eV. No other reconstruction was tried, whatever the real face does.", "method": {"PBEsol": "Plane-wave PAW in the DFT code, with a cutoff of 420 eV (the middle of a smooth one), 3 × 3 k-points centred on Γ, Gaussian smearing of 0.15 eV extrapolated to zero, and a dipole correction. Spin is collinear, with a free moment. Each site and saddle is converged to 0.03 eV/Å on DFT's own forces, and each saddle's DFT curvature along its path is negative or nearly zero, unless a doubt says otherwise. Forces had an SCF tolerance of 1e-6 eV an atom, which is looser than the default. Each energy had the default, and the program's search for lower electronic states. In a magnetic slab that search keeps the order of the slab's moments.", "r²SCAN+rVV10": "Converged in the same way at its own lattice constant (+0.2%), with a cutoff of 510 eV. PBEsol's points didn't give its barriers, so it had a search of its own, from those paths.", "RPBE": "Converged in the same way at its own lattice constant (+1.9%), with a cutoff of 420 eV. It had a search of its own, from PBEsol's paths. Its search took in a site that another search had found, and that proved lower in this method.", "search": "The learned potential PET-OMat-S v1.0.0, corrected to this case's 23 PBEsol points, proposed the structures. From 9 unlike places it found 4 sites and traced 6 paths between sites, and 6 exchanges with one surface atom, of which DFT followed the lowest if it came within about 0.6 eV of the hops. Every energy here is DFT's, but which sites a saddle joins, and the stability of each point in other directions, rest on that corrected potential. An exchange that DFT didn't follow can still end far below the adatom's lowest site.", "left_out": "The energies have no zero-point or thermal part, and no spin–orbit coupling. The cell is neutral, and the surface has no defects but those named."}, "known_errors": ["No measurement on a strained, capped, alloyed or partly covered metal was compared. Against 87 measured barriers on flat faces, mostly of metals, r²SCAN+rVV10's median error is 26% (0.08 eV), more often too high than too low, which misses our mark of 20%. Between cases that share an adatom or a substrate and differ by over 0.1 eV, it has the right order in 169 of 186 pairs, with a mean error of 47% of the mean difference. The measurements have errors too, and those of different laboratories sometimes differ severalfold. On the 67 that all three have, the median errors are 25% in r²SCAN+rVV10, 26% in PBEsol and 19% in RPBE.", "Against 26 measured adsorption energies of metal atoms, nearly all on metals, r²SCAN+rVV10's median error is 26% (0.53 eV; always guessing the measured median gives 15%), and it binds too strongly in 21. That misses our mark of 10%.", "A harder search from other starts, begun on another potential, was made for 24 random cases of this sort. It changed none of 31 barriers by over 0.03 eV, and 2 more had a value in only one of the searches. Rearranged structures are only met by chance, and it met one over 0.1 eV below the usual search's lowest in 1 of those cases. In one its lowest site was 1.6 eV (20%) higher.", "In 15 random cases on flat metals, two more layers with a finer k-mesh and more vacuum changed barriers by a mean of 0.01 eV (2% of their mean size) and at most 0.03 eV, and adsorption energies by a mean of 0.04 eV (1% or less of their mean size) and at most 0.14 eV. In 1 case the larger cell gave no barrier. In one more the two cells' lowest sites were unlike structures, 2.8 eV apart.", "In 11 random cases on flat metals, a wider cell changed barriers by a mean of 0.01 eV (3% of their mean size) and at most 0.07 eV, and adsorption energies by a mean of 0.04 eV (1% of their mean size) and at most 0.11 eV. In one more the two cells' lowest sites were unlike structures, 1.1 eV apart."], "meanings": "An adsorption energy is from the clean slab and the free atom, and is negative where the atom binds. A barrier for hopping is the highest saddle on the lowest route that was found from the adatom's lowest site to a copy of it, less that site's energy. A structure counts as rearranged, and not as a site, if an atom of the slab has left its place, or if the adatom lies over 2 Å below where it would touch the slab from above (by covalent radii).", "doubts": ["Some of these results are doubtful; see the notes after them."], "energies_eV": {"barrier for hopping, in the easiest direction": {"PBEsol": 0.236, "r²SCAN+rVV10": 0.413, "RPBE": 0.167}, "adsorption energy": {"PBEsol": -5.179, "r²SCAN+rVV10": -4.484, "RPBE": -3.845}}, "agreement_between_methods": ["The barrier for hopping spans 0.246 eV among these 3 methods, or 90% of their mean size.", "The adsorption energy spans 1.334 eV among these 3 methods, or 30% of their mean size.", "They agree on the sign of each energy that more than one of them gives."], "rates_per_second": {"about": "At 25, 100, 250 and 400 °C, for crossing one copy of that saddle from the site that its barrier counts from, by transition-state theory with no tunnelling or recrossing. Every method takes PBEsol's prefactors, which treat the adatom alone, on a held slab, as a quantum harmonic oscillator. The prefactors haven't been checked against measurements, and an error of 0.1 eV in a barrier changes a rate 49-fold at 25 °C and 5.6-fold at 400 °C.", "hopping, in the easiest direction": {"prefactor": "1.8e12, 1.8e12, 1.8e12, 1.8e12 (from vibrations of 2.5, 2.7 and 5.6 THz at the site, and 3.6 and 5.9 THz across the saddle)", "note": "The barrier is under 3 kT from 400 °C in RPBE. The motion is then no longer by separate hops, and the rate is only a scale.", "PBEsol": "1.8e8, 1.2e9, 9.5e9, 3.0e10", "r²SCAN+rVV10": "1.9e5, 4.7e6, 1.9e8, 1.4e9", "RPBE": "2.7e9, 9.9e9, 4.4e10, 1.0e11", "fastest_over_slowest": "1.4e4, 2.1e3, 2.3e2, 69"}}, "routes_in_PBEsol": {"barrier for hopping, in the easiest direction": "Routes of this height span the whole plane. On the corrected potential one of them has 4 moves, of 1.2, 1.2, 1.9 and 1.9 Å, and advances by (2.7, 4.6) Å."}, "sites_and_saddles_in_PBEsol": {"lowest site": {"place": "0.3 Å from an hcp hollow (above an atom of the second layer)", "nearest_neighbours_A": "1 Mn at 2.26, 2 Rh at 2.48", "height_over_the_clean_slab's_outermost_atom_A": 1.69, "most_displaced_atom_of_the_slab": "Mn, by 0.18 Å", "adatom's_Bader_charge_e": -0.14, "adatom's_Hirshfeld_moment_muB_along_the_top_layer's": -0.4, "change_in_the_work_function_eV": -0.31, "atoms_around_the_adatom_A": "Rh 0.00 0.00 0.00; Mn 1.20 0.69 -1.78; Rh -0.28 -1.78 -1.70; Rh -1.68 0.65 -1.70; Rh 2.37 -1.67 -1.70; Rh -0.26 2.89 -1.70; Rh -2.97 -1.71 -1.72; Rh -0.27 -0.16 -3.85; Rh 3.76 0.63 -1.73; Rh 2.42 2.94 -1.73"}, "saddle of the hop": {"energy_over_the_lowest_site_eV": 0.236, "place": "a bridge", "nearest_neighbours_A": "2 Rh at 2.39, 1 Mn at 2.83", "height_over_the_clean_slab's_outermost_atom_A": 1.85, "most_displaced_atom_of_the_slab": "Mn, by 0.13 Å", "adatom's_Bader_charge_e": -0.1, "adatom's_Hirshfeld_moment_muB_along_the_top_layer's": 0.35, "change_in_the_work_function_eV": -0.37, "adatom's_rough_share_of_the_motion_along_the_path": 0.95, "atoms_around_the_adatom_A": "Rh 0.00 0.00 0.00; Rh 0.67 -1.29 -1.89; Rh -0.78 1.23 -1.89; Mn 1.94 1.12 -1.73; Rh -2.00 -1.15 -1.83; Rh 3.34 -1.18 -1.88; Rh 0.64 3.48 -1.88; Mn -0.70 -3.51 -1.83; Mn -3.39 1.15 -1.83; Rh 0.66 0.38 -4.03"}}, "in_the_other_searches": {"r²SCAN+rVV10": {"lowest site": {"place": "an fcc hollow (above no atom of the second layer)", "nearest_neighbours_A": "3 Rh at 2.47", "size_of_the_adatom's_moment_muB": 0.99}, "saddle of the easiest hop": {"place": "0.2 Å from a bridge", "nearest_neighbours_A": "1 Mn at 2.36, 1 Rh at 2.40, 1 Rh at 2.71", "size_of_the_adatom's_moment_muB": 0.88}}, "RPBE": {"lowest site": {"place": "an fcc hollow (above no atom of the second layer)", "nearest_neighbours_A": "3 Rh at 2.51", "size_of_the_adatom's_moment_muB": 0.37}, "saddle of the easiest hop": {"place": "0.3 Å from a bridge", "nearest_neighbours_A": "1 Mn at 2.34, 1 Rh at 2.47, 1 Rh at 2.73", "size_of_the_adatom's_moment_muB": 0.48}}}, "clean_surface": {"work_function_eV": {"PBEsol": 5.11, "r²SCAN+rVV10": 5.01, "RPBE": 4.74}, "top_layer's_d_band_centre_from_the_Fermi_level_eV": {"PBEsol": {"Mn": -0.49, "Rh": -1.79}}, "largest_Hirshfeld_moment_of_an_atom_muB": {"PBEsol": 3.52, "r²SCAN+rVV10": 4.1, "RPBE": 3.84}}, "free_atom": {"moment_muB": {"PBEsol": 3.0, "r²SCAN+rVV10": 3.0, "RPBE": 3.0}}, "notes_on_the_results": {"doubts": ["For the lowest site and saddle of the hop, the program warned in r²SCAN+rVV10 that it couldn't confirm the electronic state as the lowest.", "For the lowest site, the program warned in RPBE that it couldn't confirm the electronic state as the lowest."]}, "run_times": ["r²SCAN+rVV10 relaxation of a bulk metal in the DFT code (1 atoms): 9 s on 8 vCPUs (AMD EPYC).", "r²SCAN+rVV10 relaxation of a clean slab (64 atoms): 807 s on 16 vCPUs (AMD EPYC).", "PBEsol relaxation of a bulk metal in the DFT code (1 atoms): 8 s on 8 vCPUs (AMD EPYC).", "PBEsol relaxation of a clean slab, 2 runs (64 atoms): 52 to 594 s each on 16 vCPUs (AMD EPYC).", "search for sites and paths on the learned potential PET-OMat-S v1.0.0 (65 atoms): 267 s on 8 vCPUs (AMD EPYC).", "PBEsol single points that steer the search in the DFT code, 4 runs (65 atoms): 132 to 315 s each on 16 vCPUs (AMD EPYC).", "search for sites and paths on the learned potential PET-OMat-S v1.0.0, corrected to the DFT points so far, 12 runs (65 atoms): 76 to 540 s each on 8 vCPUs (AMD EPYC, Intel Xeon).", "PBEsol points that settle a minimum, and its search for lower states, in the DFT code (65 atoms): 1,096 s on 16 vCPUs (AMD EPYC).", "PBEsol points that settle a saddle, and its search for lower states, in the DFT code, 2 runs (65 atoms): 1,319 to 1,693 s each on 16 vCPUs (AMD EPYC).", "PBEsol single point of a clean slab, with the search for lower states, in the DFT code (64 atoms): 766 s on 16 vCPUs (AMD EPYC).", "PBEsol states of a free atom in the DFT code (1 atoms): 15 s on 8 vCPUs (AMD EPYC).", "PBEsol single points for the adatom's vibrations in the DFT code, 2 runs (65 atoms): 317 to 376 s each on 16 vCPUs (AMD EPYC).", "r²SCAN+rVV10 single point of a clean slab, with the search for lower states, in the DFT code (64 atoms): 593 s on 16 vCPUs (AMD EPYC).", "r²SCAN+rVV10 states of a free atom in the DFT code (1 atoms): 51 s on 8 vCPUs (AMD EPYC).", "r²SCAN+rVV10 points that settle a minimum, and its search for lower states, in the DFT code, 3 runs (65 atoms): 2,413 to 3,437 s each on 16 vCPUs (AMD EPYC, Intel Xeon).", "r²SCAN+rVV10 points that settle a saddle, and its search for lower states, in the DFT code, 2 runs (65 atoms): 704 to 1,880 s each on 16 vCPUs (AMD EPYC).", "r²SCAN+rVV10 single points that steer the search in the DFT code (65 atoms): 816 s on 16 vCPUs (Intel Xeon).", "RPBE relaxation of a bulk metal in the DFT code (1 atoms): 8 s on 8 vCPUs (AMD EPYC).", "RPBE relaxation of a clean slab, 2 runs (64 atoms): 59 to 954 s each on 16 vCPUs (AMD EPYC).", "RPBE single point of a clean slab, with the search for lower states, in the DFT code (64 atoms): 919 s on 16 vCPUs (AMD EPYC).", "RPBE states of a free atom in the DFT code (1 atoms): 13 s on 8 vCPUs (AMD EPYC).", "RPBE points that settle a minimum, and its search for lower states, in the DFT code (65 atoms): 1,896 s on 16 vCPUs (AMD EPYC).", "RPBE points that settle a saddle, and its search for lower states, in the DFT code, 2 runs (65 atoms): 2,282 to 2,345 s each on 16 vCPUs (AMD EPYC, Intel Xeon).", "PBEsol points that settle a minimum, and its search for lower states, in the DFT code (65 atoms): 63 s on one H100.", "RPBE points that settle a minimum, and its search for lower states, in the DFT code, 2 runs (65 atoms): 91 to 96 s each on one H100.", "RPBE single points that steer the search in the DFT code, 4 runs (65 atoms): 20 to 26 s each on one H100."]}